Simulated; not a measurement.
{"formula": "LaNiRhB2C", "space_group": "I-4m2", "property": "Bader charges", "method": {"name": "r²SCAN, with Bader's analysis of the density", "program": "our DFT code", "known_error": "In our tests on over 100 crystals, our DFT code's and VASP's mean charges of an element differed by 0.01 e in the median, and by about 0.3 e at most, in perchlorates, where our DFT code's match a calculation with all the electrons."}, "notes": ["A Bader charge is not an oxidation state: in a salt it's usually smaller, and in an alloy it also counts how the atoms share the space.", "Our own script averages the atoms' charges, and gives any maximum of the density on a bond between two like atoms of a non-metal or metalloid to those atoms.", "Electrons between the atoms, as in an electride, count as an atom's unless the density has a maximum there."], "structure": {"cell": {"a": 3.801, "c": 10.21}, "sites": [["La", "2a", 0, 0, 0], ["Ni", "2c", 0, 0.5, 0.25], ["Rh", "2d", 0, 0.5, 0.75], ["B", "4e", 0, 0, 0.3531], ["C", "2b", 0, 0, 0.5]], "relaxed_in": "r²SCAN", "starting_structure": "a calculated one from the Open Quantum Materials Database"}, "values": {"mean_charges_e": {"La": 1.7, "Ni": -0.05, "Rh": -0.52, "B": 0.62, "C": -2.37}, "mean_basin_volumes_Å3": {"La": 18.4, "Ni": 12.2, "Rh": 16.6, "B": 6.2, "C": 14.2}}, "ground_state": {"method": "r²SCAN", "program": "our DFT code", "energy_above_hull_meV_per_atom": 0, "magnetic_order": "none"}, "run_times": {"this_property": ["Our DFT code, r²SCAN single point with Bader charges (6 atoms, 1,200 k-points): 19 s on 4 vCPUs (AMD EPYC)."]}}